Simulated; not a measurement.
{"formula": "YbFe2Al10", "space_group": "Cmcm", "property": "a calculation that gave no result", "of": {"calculation": "a slab", "settings": {"faces": 3, "most_electrons": 2100, "hybrid_electrons": 1200, "states": true, "thickness": 12, "hybrid": false}}, "method": {"name": "a slab, for the crystal as relaxed in r²SCAN", "program": "dft"}, "notes": ["The remaining notes are on the crystal's structure and ground state.", "r²SCAN binds trivalent Yb too weakly, by about 0.6 eV for each Yb atom beyond its usual error, and divalent YbCl₂ by 0.4, in our tests against measurement. It also puts Yb's filled 4f levels too high, which narrows the gap of a compound of divalent Yb or closes it.", "r²SCAN can give a metal moments that are too large, or that the real one lacks, and can choose the wrong order."], "caution": "The crystal's structure or ground state is in some doubt; see the notes after the results.", "structure": {"cell": {"a": 8.851, "b": 10.118, "c": 8.897}, "sites": [["Yb", "4c", 0, 0.1216, 0.25], ["Fe", "8d", 0.25, 0.25, 0], ["Al", "8e", 0.2268, 0, 0], ["Al", "8f", 0, 0.1575, 0.5962], ["Al", "8f", 0, 0.3744, 0.0478], ["Al", "8g", 0.1527, 0.6275, 0.25], ["Al", "8g", 0.228, 0.3596, 0.25]], "relaxed_in": "r²SCAN", "starting_structure": "a calculated one from the Materials Project"}, "ground_state": {"method": "r²SCAN", "program": "dft", "energy_above_hull_meV_per_atom": 0, "magnetic_order": "antiferromagnetic", "kind_of_order_is_decided_in_this_method": false}, "notes_on_the_results": {"notes": ["It was stopped before it finished.", "The remaining notes are on the crystal's structure and ground state.", "The magnetic order is undecided, since the lowest states are too close to rank with confidence.", "Spin–orbit coupling takes the ground state's density of states at the Fermi level from 0.38 to 0.54 per eV per atom. So large a change may come from a sharp peak, and is then unreliable."]}, "run_times": {"this_calculation": ["The learned potential PET-OMat, first guess at the structure, which DFT may not use (52 atoms): 13 s on 4 vCPUs (AMD EPYC).", "The learned potential PET-OMat, screening and relaxations of candidate slabs, 8 runs: from 9 s (at most 96 atoms) to 6.1 min (at most 200 atoms, 10 faces) on 16 vCPUs (AMD EPYC), summing to 12 min.", "r²SCAN relaxation in a fixed cell, with its SCF unconverged, 3 runs (104 atoms, spin-polarised, cell with vacuum): from 65 min (15 k-points) to 3.2 h (9 k-points) on 16 vCPUs, summing to 5.8 h.", "r²SCAN relaxation in a fixed cell, 4 runs (104 atoms, spin-polarised, cell with vacuum): from 2.1 h (20 k-points, 9 steps) to 5.1 h (15 k-points, 5 steps) on 16 vCPUs (AMD EPYC), summing to 12 h.", "r²SCAN relaxation in a fixed cell (104 atoms, 15 k-points, spin-polarised, cell with vacuum, 9 steps): 2.8 h on 32 vCPUs (AMD EPYC).", "r²SCAN relaxation in a fixed cell, out of memory, 2 runs (104 atoms, 9 k-points, spin-polarised, cell with vacuum): 2 to 3 s each on 32 vCPUs (AMD EPYC).", "r²SCAN single point, with its SCF unconverged, 6 runs (104 atoms, spin-polarised, cell with vacuum): from 52 min (42 k-points) to 4.3 h (35 k-points) on 32 vCPUs, summing to 12 h.", "r²SCAN single point, 2 runs (52 atoms, spin-polarised): 17 min (336 k-points) and 25 min (350 k-points) on 16 vCPUs (AMD EPYC).", "r²SCAN single point, 3 runs (spin-polarised): from 26 min (52 atoms, 325 k-points) to 3.2 h (104 atoms, 35 k-points, cell with vacuum) on 32 vCPUs, summing to 4.6 h.", "r²SCAN single point, out of memory, 4 runs (104 atoms, spin-polarised, cell with vacuum): from 2 s (35 k-points) to 6 s (25 k-points) on 32 vCPUs (AMD EPYC), summing to 14 s.", "Together these used 919 vCPU-hours."]}}